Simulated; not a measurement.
{"formula": "Ti6InSb", "space_group": "Pm-3", "property": "magnetic ground state among collinear orders", "method": {"name": "r²SCAN", "program": "dft", "known_error": "On metals with no moment on V to Ni or in an f shell in our tests, it told rightly whether a magnet has a net moment or is an antiferromagnet in 4 of 7, gave moments to 7 of 18 that have no magnetic order, and made weak magnets' moments several times too large. Its competing phases and elements may have used any of our builds. Put on one zero, their energies agreed within 0.13 meV per atom in nine of ten, but about one magnetic run in fifty ended in another state."}, "notes": ["The moments are spins alone, and a site's is that within a sphere whose radius is about 0.4 of its atom's shortest bond.", "The values with spin–orbit coupling rest on a further run, with no atom moved and the spins started along c. All the others leave it out.", "r²SCAN can give a metal moments that are too large, or that the real one lacks, and can choose the wrong order."], "caution": "Some of these results are doubtful; see the notes after them.", "structure": {"cell": {"a": 5.265}, "sites": [["Ti", "6f", 0.2491, 0, 0.5], ["In", "1a", 0, 0, 0], ["Sb", "1b", 0.5, 0.5, 0.5]], "relaxed_in": "r²SCAN", "starting_structure": "a calculated one from the Open Quantum Materials Database"}, "values": {"magnetic_order": "ferromagnetic", "kind_of_order_is_decided_in_this_method": true, "net_moment_μB_per_formula_unit": 6.96, "magnetisation_T": 0.56, "site_moments_μB": {"Ti": 0.82, "Sb": -0.05}, "spin_polarisation_at_fermi_level_percent": -4, "with_spin_orbit": {"sizes_of_spin_moments_μB": {"Ti": 0.8}, "net_spin_moment_μB_per_formula_unit": 6.78}, "without_it_on_the_same_k_points": {"sizes_of_spin_moments_μB": {"Ti": 0.8}, "net_spin_moment_μB_per_formula_unit": 6.78}, "list_of_orders": [{"order": "parallel spins", "energy_meV_per_magnetic_atom": 0}, {"order": "spins opposed in half of the Ti–Ti pairs at 2.62 Å, half at 2.64 Å and all at 3.22 Å (0.8 μB on only 2/3 of the Ti)", "energy_meV_per_magnetic_atom": 13.4}, {"order": "spins opposed in none of the Ti–Ti pairs at 2.62 Å, 1/3 at 2.64 Å and 1/3 at 3.22 Å (0.6 μB on Ti)", "energy_meV_per_magnetic_atom": 21}, {"order": "spins opposed in none of the Ti–Ti pairs at 2.62 Å, all at 2.64 Å and half at 3.22 Å (0.5 μB on Ti)", "energy_meV_per_magnetic_atom": 26}, {"order": "spins opposed in all of the Ti–Ti pairs at 2.62 Å, none at 2.64 Å and half at 3.22 Å (0.5 μB on Ti)", "energy_meV_per_magnetic_atom": 34}]}, "ground_state": {"method": "r²SCAN", "program": "dft", "energy_above_hull_meV_per_atom": 1}, "notes_on_the_results": {"notes": ["By their coarse meshes of k-points, the list's energies can be several meV off.", "The polarisation is averaged over about 0.1 eV, and is negative since it favours the minority spin.", "This is the lowest state found from ten collinear starts. The list's distances and energies, per Ti, are from rougher runs with fewer k-points, on the structure relaxed from parallel spins. With the two compared states relaxed and with the full k-points, the best other state lies 10.1 meV per Ti higher. The list leaves out further states, from +27 up."]}}